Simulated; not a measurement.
{"formula": "VMoB4", "space_group": "Immm", "property": "electric field gradients and quadrupole couplings", "method": {"name": "r²SCAN", "program": "dft", "known_error": "In our tests on 74 crystals, none a known magnet or with a U, 83 quadrupole couplings lay typically 10% from the measured ones, but small ones can be far off, and in four salts with nearly degenerate d orbitals Fe's Mössbauer splittings were mostly 1.6 to 3 times too large."}, "notes": ["The gradients are for atoms at rest. Vzz is the tensor's principal value of largest size. A coupling is the size of eQVzz/h, for the isotope's tabulated quadrupole moment Q (Stone, IAEA, INDC(NDS)-0833, 2021).", "The gradients are those of the magnetic state, whose order, uneven filling of the orbitals or slight distortion can give a site a gradient or an asymmetry that the structure's symmetry forbids. Where it makes a site's atoms differ, the largest is given. An NQR line leaves out the hyperfine field of that order, which would split it."], "caution": "Some of these results are doubtful; see the notes after them.", "values": {"sites": {"V": {"Vzz_1e21_V_per_m2": 1.7, "asymmetry": 0.9, "isotope": "51V", "quadrupole_coupling_size_MHz": 2.13, "highest_NQR_line_MHz": 0.417}, "Mo": {"Vzz_1e21_V_per_m2": 3.21, "asymmetry": 0.81, "isotope": "95Mo", "quadrupole_coupling_size_MHz": 1.71, "highest_NQR_line_MHz": 0.465}, "B": {"Vzz_1e21_V_per_m2": 0.3, "asymmetry": 0.17, "Vzz_axis": "at 84° to its shortest bond (to B)", "isotope": "11B", "quadrupole_coupling_size_MHz": 0.29, "highest_NQR_line_MHz": 0.146}}}, "structure": {"cell": {"a": 3.023, "b": 5.246, "c": 6.263}, "sites": [["V", "2a", 0, 0, 0], ["Mo", "2c", 0.5, 0.5, 0], ["B", "8l", 0, 0.3339, 0.2541]], "relaxed_in": "r²SCAN", "starting_structure": "a calculated one from the Alexandria database"}, "ground_state": {"method": "r²SCAN", "program": "dft", "energy_above_hull_meV_per_atom": 94, "magnetic_order": "antiferromagnetic", "kind_of_order_is_decided_in_this_method": false}, "notes_on_the_results": {"notes": ["By Löwdin's projections, B's p orbital along the axis of Vzz holds 0.90 electrons, and the two across it 0.86 each on average. These counts move charge from anions to cations, so they compare only between sites with like neighbours, and to about 0.03 electron. In our tests an imbalance of under 0.2 electron followed the gradient poorly.", "At V and Mo, a coarser mesh of k-points may change the gradient by up to a quarter, or by 0.04 × 10²¹ V/m² where it is small.", "Where the asymmetry is near 1, Vzz's sign and axis say little.", "The remaining notes are on the crystal's structure and ground state.", "The magnetic order is undecided, since the lowest states are too close to rank with confidence. Only some starts reach its moments, and DFT often gives such a metal moments that the real one lacks, so this one's may not be real."]}, "run_times": {"this_property": ["r²SCAN single point with electric field gradients, 2 runs (12 atoms, spin-polarised): 46 s (896 k-points) and 84 s (1,944 k-points) on 16 vCPUs (Intel Xeon).", "r²SCAN single point (12 atoms, 1,024 k-points, spin-polarised): 47 s on 16 vCPUs (Intel Xeon).", "Together these used 47 vCPU-minutes."]}}